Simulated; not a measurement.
{"formula": "YScO3", "space_group": "P6_3cm", "property": "surface energy and band edges", "of": {"face": "(2 1 -3 0)", "terminations": ["Sc0.5O (out of YScO3), with half a plane of O at 0.52 Å, YSc0.5O (out of YScO) at 0.67 Å, half a plane of O at 0.83 Å and YScO3 at 1.35 Å beneath it as cut", "half a plane of O, with 0.5 Sc (out of YScO) at 0.16 Å, half a plane of O at 0.31 Å, YSc0.5O2 (out of YScO3) at 0.83 Å and YScO3 at 1.50 Å beneath it as cut"]}, "method": {"name": "r²SCAN on a slab", "program": "dft"}, "notes": ["The cut isn't flat, but goes round some atoms.", "The cut breaks 10.1 Y–O (2.29 to 2.33 Å) and 5.0 Sc–O (2.07 to 2.08 Å) bonds per nm², for the two new faces together.", "The slab's two sides differ, so its energy and stress are their means, and any pair of numbers is in the order of the terminations.", "The slab is bare and stoichiometric. A learned potential (PET-OMat) chose its cut and starting positions, from which r²SCAN relaxed it, with its middle held.", "The remaining notes are on the crystal's structure and ground state.", "The gap in r²SCAN is typically 20 to 30% too narrow, by our tests."], "caution": "Some of these results are doubtful; see the notes after them.", "values": {"mean_surface_energy_J_per_m2": null, "ionisation_energy_eV": null, "electron_affinity_eV": null}, "structure": {"cell": {"a": 6.168, "c": 12.178}, "sites": [["Y", "2a", 0, 0, 0], ["Y", "4b", "1/3", "2/3", 0.0382], ["Sc", "6c", 0.3337, 0, 0.2726], ["O", "2a", 0, 0, 0.2979], ["O", "4b", "1/3", "2/3", 0.2532], ["O", "6c", 0.3081, 0, 0.105], ["O", "6c", 0.3588, 0, 0.4392]], "relaxed_in": "r²SCAN", "starting_structure": "a calculated one from the Materials Project", "slab": {"atoms": 270, "thickness_A": 18.2, "surface_cell": {"a": 12.18, "b": 16.32, "gamma": 90.0}}}, "ground_state": {"method": "r²SCAN", "program": "dft", "energy_above_hull_meV_per_atom": 24, "magnetic_order": "none"}, "notes_on_the_results": {"notes": ["More than 3.5 Å below the face, neighbouring atoms move 0.5 Å against each other as the slab relaxes, so it may no longer be a piece of this crystal. So its figures are unreliable, and none is given as a value.", "The remaining notes are on the crystal's structure and ground state.", "Another structure of this formula, one from the Materials Project in space group Pnma, lies 9 meV per atom below the crystal."], "on_the_method": {"known_error": "None applies, since it gives no value."}}, "run_times": {"this_property": ["The learned potential PET-OMat, first guess at the structure, which DFT may not use (30 atoms): 12 s on 4 vCPUs (AMD EPYC).", "The learned potential PET-OMat, screening and relaxations of candidate slabs, 5 runs: from 10 s (at most 128 atoms) to 7.5 min (at most 128 atoms, 9 faces) on 16 vCPUs, summing to 22 min.", "r²SCAN relaxation in a fixed cell, 6 runs (cell with vacuum): from 27 s (60 atoms, 6 k-points, 6 steps) to 3.7 min (270 atoms, 2 k-points, 6 steps) on 16 vCPUs (AMD EPYC), summing to 9.6 min.", "r²SCAN single point, 8 runs (cell with vacuum): from 24 s (120 atoms, 2 k-points) to 4.0 min (270 atoms, 4 k-points) on 16 vCPUs (AMD EPYC), summing to 14 min.", "r²SCAN single point, 4 runs: from 25 s (30 atoms, 32 k-points) to 34 s (30 atoms, 40 k-points) on 4 vCPUs (AMD EPYC), summing to 1.9 min.", "r²SCAN single point with band energies, 3 runs (cell with vacuum): from 87 s (90 atoms, 8 k-points, bands at 14 k-points) to 15 min (270 atoms, 4 k-points, bands at 14 k-points) on 16 vCPUs (AMD EPYC), summing to 21 min.", "r²SCAN single point with band energies, 2 runs (30 atoms, bands at 1 k-point): 12 s (18 k-points) and 14 s (32 k-points) on 4 vCPUs (AMD EPYC).", "HSE06 single point with band energies (30 atoms, 18 k-points, bands at 1 k-point): 27 s on 16 vCPUs (AMD EPYC).", "HSE06 single point, 2 runs (2 k-points, cell with vacuum): 31 s (60 atoms) and 2.5 min (120 atoms) on 16 vCPUs (AMD EPYC).", "Together these used 19 vCPU-hours.", "These runs were for 3 cuts of its faces together."]}}